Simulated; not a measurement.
{"formula": "Mn2FeGeN", "space_group": "P4/mmm", "property": "optical response and colour of a metal", "method": {"name": "r²SCAN", "program": "dft", "known_error": "In our tests on 21 metals, its reflectance near 633 nm missed the measured one by 4 percentage points in the median, but by 19 to 28 in copper, TiN and AuAl₂, and in an earlier test by 38 in VN."}, "notes": ["The spectrum is that of independent particles, without local fields or spin–orbit coupling. The free electrons' damping isn't calculated, but taken as 0.1 eV. The transitions between bands are smeared by 0.1 eV, and their lifetimes, which would smooth peaks and dips, are left out.", "A reflectance is a flat surface's at normal incidence, and the colour is that of its mirror reflection in daylight. They and ε are means over polarisations. The film is free-standing and has that mean ε, and the sunlight is AM1.5G. The sphere is far smaller than the wavelength, and a value for a range is a mean over photon energy.", "These are the figures of the magnetic order that is given, and can change much with that order. The plasma energy and colour can be far off if the moments are false. Its magnetic order, with its orbitals, has less symmetry than the structure, and so adds to any difference between polarisations. Domains, or warmth, would average that part out.", "The lowest plasmon is taken as the first energy at which ε₁ rises through zero with an ε₂ under 2, or under 5 if that zero is sharp. The strongest peak of energy loss can lie far higher. Over 8 eV ε₁ often grazes zero, so the plasmon can be many eV wide, and another zero could have counted. Its energy hasn't been tested against measurement.", "The remaining notes are on the crystal's structure and ground state.", "r²SCAN can give a metal moments that are too large, or that the real one lacks, and can choose the wrong order.", "r²SCAN's large moments on Mn made several metals' volumes over 5% too large in our tests."], "caution": "The crystal's structure or ground state is in some doubt; see the notes after the results.", "structure": {"cell": {"a": 4.014, "c": 3.787}, "sites": [["Mn", "2e", 0, 0.5, 0.5], ["Fe", "1a", 0, 0, 0], ["Ge", "1c", 0.5, 0.5, 0], ["N", "1b", 0, 0, 0.5]], "relaxed_in": "r²SCAN", "starting_structure": "a calculated one from the Alexandria database"}, "values": {"unscreened_plasma_energy_of_free_electrons_eV": 3.82, "polarisation_of_plasmon_and_onset": "none, as they are those of the mean ε", "lowest_plasmon_eV": 16.23, "interband_onset_eV": null, "reflectance_percent": {"450 nm": 49, "550 nm": 52, "633 nm": 54, "650 nm": 55}, "permittivity_at_633_nm": {"ε1": -1.0, "ε2": 19}, "interband_ε2": {"0.5 eV": 45, "0.75 eV": 36, "1 eV": 37, "1.25 eV": 33, "1.5 eV": 28, "2 eV": 19, "3 eV": 14, "5 eV": 8.0}, "plasmonic_quality_−ε1/ε2_at_633_nm": 0.05, "colour_CIELAB": {"L*": 77, "a*": 1, "b*": 3, "C*": 3}, "sunlight_absorbed_by_an_opaque_piece_percent": 43, "daylight_through_a_10_nm_film_percent": 25, "width_of_hyperbolic_range_eV": null, "absorption_of_a_small_sphere_in_water_um2_per_um3": {"400 to 700 nm": 16, "700 to 1350 nm": 4.9}, "mean_interband_ε2_from_800_to_2500_nm": 35}, "ground_state": {"method": "r²SCAN", "program": "dft", "energy_above_hull_meV_per_atom": 90, "magnetic_order": "ferrimagnetic", "kind_of_order_is_decided_in_this_method": false}, "notes_on_the_results": {"notes": ["The free electrons' plasma energy is 3.82 eV (3.9 across c and 3.8 along c). The mean ε₁ first rises through zero at 0.75 eV, but with an ε₂ of 40 that is too damped to count as a plasmon. The lowest zero that is sharp, or has little loss, is the plasmon at 16.23 eV.", "The mean ε₂ of the transitions between bands is already over 1 at 0.3 eV, the lowest energy that is looked at, so no onset is given. A clear window, in which it stays under 1 just above the plasmon, is looked for only where the plasmon lies under 5 eV.", "At 633 nm, by axis, ε is −0.46 + 19i across c and −2.1 + 19i along c. Depending on the polarisation, the reflectance runs from 50 to 57%, a contrast of 7 points.", "The absorption of a small sphere of it in water has no strong, clear peak between 0.5 and 5 eV, but rises to 56 μm² per μm³ by 5 eV. The sphere's plasmon needs ε₁ near −3.5 and a small ε₂.", "From 3.88 eV to 6.13 eV, ε₁ is negative for one polarisation and positive for another, and that is the widest of several such stretches. But to count as hyperbolic it has to be larger in size than ε₂ in both, and no such range is 0.05 eV wide. Within that stretch it comes nearest at 5.34 eV, where ε is 0.05 + 7.4i across c and −0.90 + 8.1i along c.", "The order of its spins splits polarisations that the structure makes alike, so its contrast between polarisations and any hyperbolic range may owe something to that order, and aren't given as values.", "The remaining notes are on the crystal's structure and ground state.", "The magnetic order is undecided, since most of the net moment is that of Fe spins, alone or in chains or layers, on which the other spins' couplings largely cancel, and no order was obtained that differs only in that these alternate.", "In its magnetic order, a distortion strains the crystal by up to 0.5%, which is averaged out in the structure that is given."]}, "run_times": {"this_property": ["r²SCAN single point with independent-particle optics (5 atoms, 1,440 k-points, 720-point k-mesh for the optics, 71 bands, k·p interpolation between the k-points, spin-polarised): 2.3 min on 4 vCPUs (Intel Xeon)."]}}